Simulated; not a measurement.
{"formula": "MgCd4Se5", "space_group": "I-4", "property": "point defect", "of": {"defect": "Mg vacancy"}, "method": {"name": "HSE06 supercell at one k-point, with the atoms held where r²SCAN+rVV10 left them after a search in PBEsol, and corrected for its size", "program": "VASP 6.6.1, with our DFT code for the band gap and the permittivities, and pydefect 0.10.1 for the correction", "known_error": "This sort of defect wasn't checked systematically, but donors' levels deeper than 0.1 eV were 0.3 eV from measured ones on average, and anion vacancies' 0.5 eV; it binds localised holes less deeply than our study in r²SCAN, by up to 2 eV in the widest gaps."}, "notes": ["Charges from +4 to −2 were calculated, in a supercell of 50 atoms whose images lie 9.6 Å apart. There, at one mean-value k-point, away from Γ, VASP relaxed 33 defect structures with PBEsol, and then, with r²SCAN+rVV10, the best at each charge that the defect held. A relaxation stops, often at its first step in the second functional, once it is predicted to gain under 4 meV more in the first or 8 meV in the second, and that gain is counted. One that runs out of steps may have up to 50 meV left. The size correction (after Kumagai and Oba) uses a static permittivity of 9.0.", "At a charge of 0 or above, the vacancy's holes can bond the anions around it in many ways. So further starting structures brought those anions together, or moved one towards the empty site. The most promising new structures, if any, were also relaxed in r²SCAN+rVV10, and count where it finds them clearly lower. A still lower one isn't ruled out.", "The remaining notes are on the crystal's structure and ground state.", "The gap in r²SCAN+rVV10 is typically 20 to 30% too narrow, by our tests."], "caution": "Some of these results are doubtful; see the notes after them.", "structure": {"cell": {"a": 9.589, "c": 6.065}, "sites": [["Mg", "2a", 0, 0, 0], ["Cd", "8g", 0.1003, 0.2984, 0.5008], ["Se", "2c", 0, 0.5, 0.25], ["Se", "8g", 0.0973, 0.8044, 0.757]], "relaxed_in": "r²SCAN+rVV10", "starting_structure": "a calculated one, made by putting other elements into a structure from the Materials Project or the Crystallography Open Database and relaxing it with the learned potential PET-OMat"}, "values": {"host_band_gap_eV": 1.94, "stable_charges": [2, 0, -2], "further_charges_may_be_stable": true, "transition_levels": [{"charges": "+2/0", "above_valence_band_eV": 0.64, "below_conduction_band_eV": 1.3}, {"charges": "0/-2", "above_valence_band_eV": 0.93, "below_conduction_band_eV": 1.01}]}, "ground_state": {"method": "r²SCAN+rVV10", "program": "our DFT code", "energy_above_hull_meV_per_atom": 6, "magnetic_order": "none"}, "notes_on_the_results": {"notes": ["VASP then ran HSE06 on seven of the defect's structures and on the perfect cell, with the atoms held. Those are the states that were stable in r²SCAN or might become so, and the hybrid hasn't tested any other charge. The valence-band top is the perfect cell's highest level, moved by r²SCAN's step from its k-point to the true top, and the gap of 1.9 eV is HSE06's by our DFT code.", "As the Fermi level rises through the gap, the defect's charge goes from +2 to 0, then −2. (+2/0) lies 0.64 eV above the valence-band top and 1.30 eV below the conduction-band bottom. It takes more than one electron at once, and there the charge +1 lies at most 0.64 eV higher (which is what a free hole adds to the charge of 0), so the size of any negative U isn't known. (0/−2) lies 0.93 eV above the valence-band top and 1.01 eV below the conduction-band bottom. It takes more than one electron at once (negative U), and there the charge −1 lies 0.11 eV higher.", "Counting from the valence-band top, the study from r²SCAN+rVV10's energies, in the same gap, has (+2/−1) unsettled at 0.49 eV; (−1/−2) at 1.04 eV. That study's energy at a charge of −1 isn't plain r²SCAN's, whose self-interaction tends to spread a carrier. The trapped hole's energy is taken from its orbital, as calculated in the same structure without that carrier.", "At a charge of −2, its 4 nearest Se (at first 2.56 Å away) move about 0.25 Å inwards. At a charge of 0, its 4 nearest Se (at first 2.56 Å away) move by 0.2 to 0.6 Å inwards, and two Se have formed a bond of 2.42 Å. At a charge of +2, one Se atom nearby moves 3.1 Å, into the empty site, and then has 3 Se at 2.56 to 2.62 Å.", "With self-interaction taken out, the study in r²SCAN traps a hole 1.04 eV from the valence-band top, at a charge of −1. Methods can differ by half an eV or more on such a carrier, even on one structure.", "At a charge of +2 it has in effect become Se on Mg's site beside a vacancy of Se. No barrier to that change was calculated, so a plain vacancy may persist, with other levels. Only the nearest neighbours are listed, so longer bonds may be left out."]}, "run_times": {"this_property": ["Our DFT code, r²SCAN single point, 2 runs (10 atoms): 7 s (32 k-points) and 14 s (160 k-points) on 4 vCPUs (AMD EPYC).", "Our DFT code, r²SCAN single point with band energies, 2 runs (10 atoms, 32 k-points): 7 s (bands at 3 k-points) and 23 s (bands at 45 k-points) on 4 vCPUs (AMD EPYC).", "Our DFT code, HSE06 single point (10 atoms, 45 k-points): 44 s on 16 vCPUs (Intel Xeon).", "Our DFT code, r²SCAN single point with band energies (10 atoms, 81 k-points, bands at 4 k-points): 11 s on 4 vCPUs (AMD EPYC).", "Our DFT code, r²SCAN DFPT Γ-point phonons, permittivity and Born charges with their ground state (10 atoms, 48 k-points, 192-point k-mesh for the density and further k-points of its own for the field's response): 6.6 min on 4 vCPUs (Intel Xeon Platinum 8488C).", "pydefect, finite-size charge corrections, 46 runs: 2 to 5 s each on 4 vCPUs, summing to 1.9 min.", "Its runs, timed or not, include those on the perfect crystal, and the semilocal search for the defect's structures."]}}